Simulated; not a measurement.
{"material": "amorphous SiO₂/largely crystalline HfO₂ with an oxide layer of 75% Ho and 25% Gd", "family": "dipole layers between amorphous silica and largely crystalline hafnia", "design": {"dopant": "Ho", "codopant": "Gd", "share": 25}, "added_cations_1e14_per_cm2": {"Gd": 1.81, "Ho": 5.44}, "method": "Learned potentials made this structure. NEP89 quenched the two films, and PET-MAD relaxed them, and then, with every mass set to 25 u, melted the middle of the stack at 5000 K, held it at 3200 K for 4.5 ps, cooled it to 1400 K in 9 ps and then to 100 K, and relaxed it. r²SCAN in VASP at 420 eV (PAW, Γ point, dipole correction) then relaxed it for up to 12 steps, towards 0.12 eV/Å. Atoms tagged 0 stayed where the potentials put them, and those tagged 2 moved as one body. A threshold shift is the vacuum step of a blank, which is the same stack with a layer of HfO₂, less this stack's. The learned potential is poor for open 4f shells, so it melted Y in place of Gd, and only the DFT relaxation tells the two apart. There Gd is trivalent, with its 4f electrons held in the core, so their levels are left out of the gap. The learned potential is poor for open 4f shells, so it melted Y in place of Ho, and only the DFT relaxation tells the two apart. There Ho is trivalent, with its 4f electrons held in the core, so their levels are left out of the gap. Our DFT code has no PAW file of Eu, Gd or Yb with 4f in the core, so VASP calculated these cells. The undoped ones are our DFT code's.", "check_against_measurements": "This method missed its check: for six elements, differences between mean shifts were 0.32 V off, where 0.25 was allowed and predicting no change gives 0.44. That supports a large change's direction, and not its size. The other quantities are unchecked. Measured with Gd alone, in other stacks: about −0.35 V from a cap of unknown dose, though +0.11 V without the gate's silicon overlayer (Caraveo-Frescas et al., Applied Physics Letters, 2012). No measured shift was compared for Ho.", "limits": "There is no silicon channel, gate metal or fixed charge, and the layer was put at the interface by hand. The potentials have no explicit long-range electrostatics. PET-MAD's energies favour large dipoles more than r²SCAN's do, so it probably exaggerates differences between layers. The slab's free faces can set its gap. The melt's height is fixed by an assumed volume for each oxide, which the added thickness mostly repeats.", "note": "This is one small glass. Its step scatters from glass to glass by 0.6 to 1.2 V, depending on the layer, so only the mean of many is a prediction. A state's shares are of its weight inside VASP's PAW spheres, and another division would give other shares.", "caution": "Some of these results are doubtful; see the notes after them.", "zero_of_the_shifts": "The blank only adds HfO₂ to HfO₂, which should shift nothing, yet its vacuum step lies 0.26 ± 0.05 V from that of the stack with no layer, for an unknown cause. So the zero of these shifts is unsure by about that much, and those from the blank were mostly more negative than the measured ones. This layer's mean shift is negative from the blank and positive from the stack with no layer, so the calculation doesn't show which way it moves a threshold.", "threshold_shift_of_all_cells_V": {"mean": -0.245, "standard_error": 0.076, "cells": 127, "mean_from_the_stack_with_no_layer": 0.015}, "r2SCAN": {"vacuum_step_hafnia_less_silica_eV": -2.515, "slab_gap_eV": 3.316, "highest_filled_state_shares": {"Si": 0.0, "O": 0.94, "Hf": 0.0, "Ho": 0.05, "Gd": 0.0}, "lowest_empty_state_shares": {"Si": 0.0, "O": 0.14, "Hf": 0.85, "Ho": 0.0, "Gd": 0.0}, "threshold_shift_V": 0.663, "largest_force_left_eV_per_angstrom": 0.311, "dopants": {"Gd": {"effective_coordination_number": 5.76, "oxygen_bond_angstrom": 2.309, "share_of_its_oxygens_on_Si": 0.17, "share_of_its_oxygens_on_Hf": 0.83}, "Ho": {"effective_coordination_number": 5.59, "oxygen_bond_angstrom": 2.229, "share_of_its_oxygens_on_Si": 0.48, "share_of_its_oxygens_on_Hf": 0.69}}, "Si_O_Si_bridges": 41, "oxygens_on_one_Si": 14, "O_O_bonds": 0}, "structure_from_the_learned_potentials": {"cell_angstrom": [10.5, 10.5, 29.0], "elements": "Si Si Si O O O O O Si O O O O O O O O O Si O Si O O O Si O O O O O Si O Si O O Si Si O Si Si Si O O O Si O O O Si O O Si O Si Si O O O O O O O O Si O O O Si Si O Si Si Hf O O Hf Hf O Hf O O O O O O Hf O Hf O Hf Hf O O Hf Hf O O O O Hf O O Hf O O O O Hf Hf Hf O Hf O O O O O Hf O O O O O Hf O Hf Hf O Hf O O O Hf O Hf O O O O O Hf O O O O O O Ho Gd O O O O Gd Ho O Ho O O Ho O O Ho Ho", "tags": "10100011001001011011010010101011010110001111011001101101000110010101100012212221222112122222121212221112112111221111212111212122111122222121112111111111111111111111", "positions_angstrom": [[5.486, 9.318, 10.666], [5.356, 6.507, 5.992], [5.541, 1.574, 9.346], [4.18, 5.397, 5.831], [1.628, 4.806, 5.76], [1.114, 8.47, 7.926], [4.889, 2.384, 10.592], [5.495, 1.693, 13.165], [8.049, 5.33, 6.204], [6.78, 2.412, 8.657], [10.084, 5.876, 14.358], [6.089, 2.103, 6.14], [2.906, 4.525, 8.056], [10.146, 4.771, 12.061], [0.042, 10.028, 6.128], [8.641, 1.379, 13.093], [4.566, 6.835, 12.468], [6.75, 5.894, 5.399], [2.757, 5.61, 9.301], [6.19, 8.993, 12.059], [1.043, 8.726, 6.334], [5.736, 8.001, 9.747], [2.514, 9.02, 5.775], [9.442, 9.755, 8.46], [0.677, 1.651, 9.686], [4.476, 9.098, 7.678], [3.836, 9.417, 10.476], [7.927, 3.803, 6.713], [2.429, 10.081, 12.374], [8.487, 1.21, 6.909], [0.128, 4.616, 10.524], [2.092, 0.887, 9.994], [0.017, 8.71, 9.084], [3.021, 9.016, 16.112], [3.513, 2.834, 6.119], [2.328, 0.954, 13.253], [9.878, 0.684, 12.409], [0.571, 7.324, 5.674], [4.574, 1.642, 6.492], [4.758, 7.742, 8.512], [4.591, 2.561, 12.188], [10.142, 1.126, 10.831], [6.066, 0.163, 9.954], [3.007, 2.196, 12.496], [0.358, 5.767, 6.113], [0.792, 3.224, 10.029], [1.048, 9.054, 10.318], [5.62, 6.753, 7.575], [9.351, 6.058, 8.639], [1.283, 5.691, 10.044], [9.224, 4.872, 9.709], [4.083, 9.208, 6.098], [3.657, 5.216, 10.592], [9.047, 5.274, 13.224], [9.804, 0.37, 7.332], [9.621, 7.427, 9.455], [4.896, 7.964, 5.373], [0.142, 5.61, 7.734], [4.504, 1.344, 8.096], [9.776, 9.597, 12.421], [4.761, 4.131, 12.609], [0.369, 1.413, 8.036], [4.37, 0.25, 5.674], [3.824, 5.404, 12.205], [9.456, 5.36, 5.378], [2.549, 5.489, 13.235], [3.315, 7.041, 8.679], [2.341, 9.955, 10.733], [7.865, 9.671, 15.945], [8.207, 6.273, 7.525], [3.06, 4.377, 6.432], [7.349, 2.369, 7.121], [6.423, 7.798, 18.306], [9.916, 5.32, 23.571], [6.419, 8.127, 23.626], [8.198, 0.009, 19.48], [1.169, 9.278, 23.195], [9.918, 0.07, 23.572], [8.166, 4.027, 23.2], [6.096, 3.484, 16.086], [1.168, 7.808, 21.805], [1.166, 5.284, 21.613], [2.916, 5.32, 23.566], [1.256, 1.021, 17.746], [4.298, 3.634, 18.37], [2.918, 1.444, 22.096], [8.37, 1.463, 17.97], [8.169, 9.277, 23.199], [6.414, 2.877, 23.627], [6.416, 1.441, 22.102], [1.167, 4.028, 23.194], [8.165, 2.556, 21.813], [9.795, 9.272, 19.612], [2.918, 6.694, 22.096], [8.13, 5.261, 19.539], [4.676, 0.033, 21.614], [5.5, 6.183, 14.837], [2.918, 8.13, 23.622], [4.673, 5.284, 21.615], [4.668, 4.028, 23.197], [1.57, 3.399, 18.849], [2.993, 9.089, 19.518], [1.229, 10.257, 19.446], [8.168, 7.807, 21.81], [1.05, 8.992, 17.768], [9.637, 4.07, 19.086], [8.166, 5.281, 21.616], [4.812, 5.124, 19.542], [4.716, 4.969, 16.098], [4.584, 10.166, 15.769], [4.67, 7.808, 21.808], [9.915, 1.442, 22.099], [0.973, 6.239, 17.83], [10.036, 1.244, 19.942], [6.351, 6.515, 19.997], [4.968, 6.25, 17.814], [8.167, 0.032, 21.617], [6.274, 7.526, 13.447], [6.417, 5.318, 23.573], [4.404, 1.033, 17.587], [6.491, 9.173, 19.734], [7.904, 9.154, 17.554], [1.166, 0.033, 21.612], [10.189, 2.431, 18.066], [9.92, 8.13, 23.622], [4.6, 10.335, 19.438], [4.671, 9.278, 23.197], [1.165, 2.557, 21.805], [1.021, 5.182, 19.479], [2.925, 6.167, 15.928], [5.029, 9.061, 17.6], [6.61, 4.014, 19.36], [6.419, 6.692, 22.1], [4.668, 2.558, 21.807], [9.917, 6.693, 22.098], [6.418, 0.068, 23.575], [2.919, 0.07, 23.565], [7.985, 6.487, 17.96], [2.915, 2.88, 23.62], [6.334, 1.17, 19.874], [2.851, 2.445, 17.634], [2.959, 1.13, 19.895], [9.918, 2.88, 23.624], [2.934, 6.054, 19.816], [0.715, 1.14, 13.441], [2.956, 0.693, 14.759], [8.093, 4.138, 13.726], [7.198, 2.331, 14.255], [1.334, 4.753, 15.171], [7.55, 8.394, 14.97], [1.086, 8.357, 14.548], [0.251, 3.189, 16.365], [6.718, 0.337, 15.815], [6.298, 2.366, 17.914], [2.839, 7.592, 17.751], [8.123, 6.629, 12.863], [3.085, 7.58, 14.21], [3.126, 3.52, 15.986], [9.423, 9.935, 15.619], [9.843, 7.736, 18.092], [9.894, 6.461, 19.997], [4.961, 8.854, 14.404], [9.589, 8.14, 13.852], [1.11, 10.126, 15.769]]}, "structure_after_r2SCAN": {"cell_angstrom": [10.5, 10.5, 29.0], "elements": "Si Si Si O O O O O Si O O O O O O O O O Si O Si O O O Si O O O O O Si O Si O O Si Si O Si Si Si O O O Si O O O Si O O Si O Si Si O O O O O O O O Si O O O Si Si O Si Si Hf O O Hf Hf O Hf O O O O O O Hf O Hf O Hf Hf O O Hf Hf O O O O Hf O O Hf O O O O Hf Hf Hf O Hf O O O O O Hf O O O O O Hf O Hf Hf O Hf O O O Hf O Hf O O O O O Hf O O O O O O Ho Gd O O O O Gd Ho O Ho O O Ho O O Ho Ho", "tags": "10100011001001011011010010101011010110001111011001101101000110010101100012212221222112122222121212221112112111221111212111212122111122222121112111111111111111111111", "positions_angstrom": [[5.523, 9.363, 10.603], [5.356, 6.507, 5.992], [5.54, 1.594, 9.323], [4.18, 5.397, 5.831], [1.628, 4.806, 5.76], [1.114, 8.47, 7.926], [4.864, 2.388, 10.568], [5.201, 1.591, 13.135], [8.049, 5.33, 6.204], [6.78, 2.412, 8.657], [9.816, 5.867, 14.291], [6.089, 2.103, 6.14], [2.906, 4.525, 8.056], [10.223, 4.823, 12.026], [0.042, 10.028, 6.128], [8.505, 1.278, 12.962], [4.621, 6.845, 12.295], [6.75, 5.894, 5.399], [2.767, 5.608, 9.269], [6.284, 9.099, 11.965], [1.043, 8.726, 6.334], [5.742, 8.011, 9.736], [2.514, 9.02, 5.775], [9.442, 9.755, 8.46], [0.685, 1.683, 9.646], [4.476, 9.098, 7.678], [3.862, 9.454, 10.493], [7.927, 3.803, 6.713], [2.42, 10.145, 12.361], [8.487, 1.21, 6.909], [0.176, 4.634, 10.485], [2.082, 0.895, 9.978], [0.017, 8.71, 9.084], [3.015, 9.173, 15.713], [3.513, 2.834, 6.119], [2.2, 1.092, 13.123], [9.784, 0.666, 12.268], [0.571, 7.324, 5.674], [4.574, 1.642, 6.492], [4.758, 7.742, 8.512], [4.43, 2.572, 12.117], [10.085, 1.179, 10.734], [6.092, 0.189, 9.883], [2.815, 2.322, 12.302], [0.358, 5.767, 6.113], [0.845, 3.245, 10.003], [1.085, 9.039, 10.306], [5.62, 6.753, 7.575], [9.351, 6.058, 8.639], [1.314, 5.724, 10.025], [9.247, 4.864, 9.705], [4.083, 9.208, 6.098], [3.703, 5.145, 10.508], [8.956, 5.297, 13.011], [9.804, 0.37, 7.332], [9.628, 7.424, 9.459], [4.896, 7.964, 5.373], [0.142, 5.61, 7.734], [4.504, 1.344, 8.096], [9.79, 9.576, 12.238], [4.685, 4.118, 12.615], [0.369, 1.413, 8.036], [4.37, 0.25, 5.674], [3.837, 5.431, 12.096], [9.456, 5.36, 5.378], [2.507, 5.661, 13.013], [3.315, 7.041, 8.679], [2.355, 9.969, 10.699], [7.864, 9.798, 15.618], [8.207, 6.273, 7.525], [3.06, 4.377, 6.432], [7.349, 2.369, 7.121], [6.435, 7.887, 17.892], [9.947, 5.376, 23.099], [6.45, 8.183, 23.154], [8.217, 0.065, 19.041], [1.2, 9.334, 22.724], [9.949, 0.126, 23.1], [8.197, 4.084, 22.728], [6.116, 3.552, 15.654], [1.199, 7.864, 21.333], [1.197, 5.34, 21.141], [2.947, 5.376, 23.095], [1.277, 1.049, 17.368], [4.27, 3.755, 17.845], [2.949, 1.501, 21.625], [8.428, 1.524, 17.548], [8.2, 9.333, 22.728], [6.445, 2.934, 23.155], [6.448, 1.497, 21.63], [1.198, 4.084, 22.723], [8.196, 2.613, 21.342], [9.819, 9.338, 19.154], [2.949, 6.75, 21.625], [8.16, 5.345, 19.079], [4.707, 0.09, 21.142], [5.745, 6.213, 14.608], [2.949, 8.187, 23.15], [4.704, 5.341, 21.143], [4.699, 4.084, 22.725], [1.631, 3.454, 18.452], [3.041, 9.157, 19.11], [1.282, 10.309, 19.035], [8.199, 7.863, 21.339], [1.11, 9.015, 17.413], [9.669, 4.166, 18.599], [8.198, 5.337, 21.145], [4.837, 5.182, 19.078], [4.753, 5.056, 15.741], [4.573, 10.329, 15.364], [4.701, 7.865, 21.337], [9.946, 1.498, 21.628], [1.0, 6.242, 17.284], [10.071, 1.311, 19.512], [6.39, 6.576, 19.561], [5.012, 6.356, 17.436], [8.198, 0.088, 21.145], [6.307, 7.568, 13.234], [6.448, 5.374, 23.102], [4.353, 1.146, 17.163], [6.488, 9.235, 19.333], [7.905, 9.266, 17.212], [1.197, 0.09, 21.141], [10.234, 2.476, 17.7], [9.952, 8.186, 23.151], [4.611, 10.418, 19.002], [4.702, 9.334, 22.726], [1.196, 2.613, 21.334], [1.066, 5.246, 18.996], [3.115, 6.391, 15.55], [5.038, 9.165, 17.191], [6.631, 4.117, 18.865], [6.45, 6.748, 21.629], [4.699, 2.615, 21.336], [9.948, 6.749, 21.627], [6.449, 0.124, 23.104], [2.95, 0.127, 23.094], [8.008, 6.599, 17.539], [2.946, 2.936, 23.149], [6.368, 1.229, 19.443], [2.791, 2.567, 17.041], [2.983, 1.168, 19.503], [9.949, 2.936, 23.152], [2.948, 6.135, 19.355], [0.588, 1.155, 13.297], [2.834, 0.936, 14.634], [7.939, 4.128, 13.238], [7.039, 2.398, 13.897], [1.289, 5.088, 15.014], [7.54, 8.486, 14.71], [0.992, 8.203, 14.461], [0.518, 3.201, 16.063], [6.71, 0.457, 15.506], [6.306, 2.41, 17.461], [2.909, 7.707, 17.314], [8.123, 6.685, 12.597], [3.036, 7.776, 13.838], [3.146, 3.729, 15.507], [9.433, 9.993, 15.327], [9.874, 7.806, 17.629], [9.947, 6.538, 19.514], [4.95, 8.9, 14.14], [9.541, 8.131, 13.656], [1.086, 10.159, 15.478]]}, "notes_on_the_results": {"known_limit": "Where our DFT code holds a lanthanide's 4f shell in the core, it uses pslibrary's PAW files with an added f projector. That projector was set by agreement with VASP, so a repeat in VASP isn't wholly independent. "}, "run_times": ["melt and quench of 2 cells with the learned potential PET-MAD, 64 runs (164 atoms): 2,476 to 5,236 s each on 4 vCPUs (AMD EPYC, Intel Xeon).", "r²SCAN relaxation in VASP, 128 runs (164 atoms): 1,748 to 6,874 s each on 16 vCPUs (AMD EPYC, Intel Xeon).", "HSE06 single point in VASP, 4 runs (164 atoms): 1,313 to 2,103 s each on 16 vCPUs (AMD EPYC, Intel Xeon)."]}